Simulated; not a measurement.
{"formula": "NiF2", "space_group": "P4_2/mnm", "property": "sound speeds, the Debye temperature, and rough estimates of the thermal conductivity", "method": {"name": "Christoffel's equation for sound, starting from the crystal as relaxed in revPBE+D3", "program": "dft", "run_in": "revPBE+D3", "by_quantity": ["Debye temperature, longitudinal speed of sound, transverse speed of sound: revPBE+D3, from the elastic constants"], "in_general": "The elastic constants, from strained cells in the ground state's own method, give the speeds and the Debye temperature. Cahill's model gives the conductivity of a glass, and Slack's formula a rough one for the crystal, with no scattering calculated and the anharmonicity guessed from Poisson's ratio. In our test on 51 measured crystals, with r²SCAN's elastic constants, Slack's was typically off by a factor of 2.6, either way. The ground state's own program gives the stresses. Our own scripts fit the elastic constants to them, and apply the published formulas."}, "caution": "Some of these results are doubtful; see the notes after them.", "values": {"longitudinal_sound_speed_of_a_polycrystal_in_km/s": 5.77, "shear_sound_speed_of_a_polycrystal_in_km/s": 2.79, "Debye_mean_of_the_sound_speeds_in_km/s": 3.04, "highest_sound_speed_in_any_direction_in_km/s": 6.59, "lowest_sound_speed_in_any_direction_in_km/s": 1.47, "acoustic_impedance_of_a_polycrystal_in_MRayl": 26.9, "Debye_temperature_from_the_elastic_constants_in_K": 401, "least_lattice_thermal_conductivity_at_300_K_by_Cahill's_model_in_W/(m_K)": 1.06, "lattice_thermal_conductivity_at_300_K_by_Slack's_formula_in_W/(m_K)": 3.2}, "structure": {"cell": {"a": 4.713, "c": 3.108}, "sites": [["Ni", "2a", 0, 0, 0], ["F", "4f", 0.3029, 0.3029, 0]], "relaxed_in": "revPBE+D3", "starting_structure": "a measured one from the Crystallography Open Database"}, "notes_on_the_results": {"notes": ["Sound, from the elastic constants by the DFT code's revPBE+D3: in a polycrystal 5.77 km/s lengthwise and 2.79 in shear, from a bulk modulus of 107 GPa, a shear modulus of 36.2 GPa and a density of 4.65 g/cm³. Its acoustic impedance is 26.9 MRayl.", "The three waves' speeds in km/s are 5.14, 4.38 and 2.91 along a; 6.42, 2.91 and 2.91 along c. Over all directions they range from 1.47 to 6.59.", "Debye temperature: 401 K, from a mean speed of 3.04 km/s, which is over the single crystal's directions and weights the slowest waves most.", "Cahill's model gives 1.06 W/(m K) at 300 K for the conductivity that its lattice would have as a glass, which is roughly the least that it could have.", "Slack's formula gives 3.2 W/(m K) at 300 K, for 6 atoms in the primitive cell and a Grüneisen parameter of 2.11, which is only guessed from Poisson's ratio, 0.35. No scattering of phonons was calculated."], "on_the_method": {"caveats": ["D3's coefficients change steeply with this crystal's size, which may have given it a false cell, energy, modulus or magnetic order."]}}, "run_times": {"this_calculation": ["revPBE+D3 relaxation in a fixed cell for the elastic constants, 2 runs (6 atoms, 250 k-points, spin-polarised, 5 steps): 13 to 15 s each on 16 vCPUs (AMD EPYC).", "revPBE+D3 relaxation in a fixed cell for the elastic constants, 3 runs (6 atoms, 250 k-points, spin-polarised): from 5 s (1 step) to 12 s (4 steps) on 4 vCPUs (AMD EPYC), summing to 27 s.", "Together these used 9.3 vCPU-minutes."]}}